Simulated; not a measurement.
{"property": "how strain changes a point defect's energies", "host": "rock-salt ZrN", "formula": "ZrN", "defect": "Al on a site of Zr", "symbol": "Al_Zr", "method": "Plane-wave PAW DFT, in a supercell of 128 sites with 6×6×6 k-points, Methfessel–Paxton smearing of 0.2 eV and the defect's own symmetry, at 0 K and without vibrations, dispersion or spin–orbit coupling. It started on that site and was rattled and relaxed, and no other site was searched. PBEsol relaxed the atoms to 0.005 eV/Å without strain, and to 0.01 at each strain of the series. r²SCAN and RPBE each moved the atoms again, without strain. Each method has its own lattice and elastic constants, and its cutoff's middle is 510 eV in PBEsol, 570 eV in r²SCAN and 510 eV in RPBE. Each relaxed cell was searched for lower electronic states of that symmetry. A strained one starts from the unstrained structure and magnetic order, so another form may come lower under strain. Dipoles come from the stress less the perfect supercell's, averaged over the defect's own symmetry.", "known_error": "On about 4×4×4 k-points the main method (PBEsol, or RPBE in Fe, Co and Ni) missed 63 measured volumes of solutes and vacancies in elemental metals by just over 25% of their mean size on average, with every clear sign right, which narrowly fails a mark that was set beforehand. It was worst in iron and for both vacancies that were checked, whose contractions came out about twice the measured ones. No compound was checked. The series' departures from straight lines depend on the k-mesh, and are unsure.", "definitions": "Strain and stress are positive in tension. The conventional cell's a lies along x and its b in the plane of x and y, and tensors are listed as xx, yy, zz, yz, xz and xy. The elastic dipole is minus the formation energy's slope in the strain, with the atoms' chemical potentials fixed. The relaxation volume is that energy's slope in the pressure, where 1 Å³ is 6.24 meV/GPa. It's the crystal's change of volume at a fixed number of sites. An atom's listed neighbours are only its nearest, and may leave out bonds that are over about a tenth longer. Under biaxial strain the crystal is a film on the named plane with a free face, and under uniaxial stress a bar along the named direction with free sides, both by linear elasticity.", "notes": [], "host_crystal": {"space_group": "Fm-3m", "a_b_c_Å": {"PBEsol": [4.552, 4.552, 4.552], "r²SCAN": [4.586, 4.586, 4.586], "RPBE": [4.619, 4.619, 4.619]}, "volume_per_atom_Å3": {"PBEsol": 11.79, "r²SCAN": 12.06, "RPBE": 12.32}, "bulk_modulus_GPa": {"PBEsol": 269, "r²SCAN": 262, "RPBE": 237}, "elastic_constants_in_PBEsol_GPa": {"C11": 582, "C12": 112, "C44": 124}}, "structure_in_PBEsol": {"point_group_within_0.04_Å": "m-3m", "in_words": "One Al has 6 N at 2.14 Å, and lies on a site of Zr, which in the perfect crystal has 6 neighbours at a mean 2.28 Å.", "nearest_atoms_Å": ["Al 0.00 0.00 0.00", "N 2.14 0.00 0.00", "N 0.00 0.00 -2.14", "N 0.00 0.00 2.14", "N 0.00 -2.14 0.00", "N 0.00 2.14 0.00", "N -2.14 0.00 0.00"]}, "Bader_charges_and_volumes_in_PBEsol": "Al +2.43 e and 4.0 Å³; the perfect host's N -1.87 e and 12.0 Å³; the perfect host's Zr +1.87 e and 11.6 Å³", "elastic_dipole_eV": {"PBEsol": [-8.9, -8.9, -8.9, 0.0, 0.0, 0.0], "r²SCAN": [-9.6, -9.6, -9.6, 0.0, 0.0, 0.0], "RPBE": [-8.2, -8.2, -8.2, 0.0, 0.0, 0.0]}, "relaxation_volume_Å3": {"PBEsol": -5.3, "r²SCAN": -5.9, "RPBE": -5.5}, "slopes_of_the_formation_energy": {"meV_per_%_of_biaxial_strain": {"(0 0 1)": {"PBEsol": 144, "r²SCAN": 151, "RPBE": 128}}, "meV_per_%_of_strain_under_uniaxial_stress": {"[1 0 0]": {"PBEsol": 60, "r²SCAN": 62, "RPBE": 53}}}, "agreement_of_the_methods": "Each of the defect's volumes and slopes has 3 methods. Of the 3 that aren't close to zero, they agree on every sign, and their range is a median 15% of the largest size.", "series_in_PBEsol": {"hydrostatic_pressure": {"volume_change_%": [-1.5, 0.0, 1.5], "pressure_GPa": [4.17, 0.0, -3.89], "defect": {"change_in_formation_energy_meV": [-138, 0, 129], "mean_distance_from_Al_to_its_6_nearest_N_Å": [2.126, 2.139, 2.151]}}, "biaxial_strain_on_(0 0 1)": {"strain_%": [-2.0, -1.0, 0.0, 1.0, 2.0], "stress_GPa": [-14.84, -6.95, 0.0, 6.1, 11.43], "volume_change_per_unit_strain": 1.61, "defect": {"change_in_formation_energy_meV": [-355, -161, 0, 127, 224], "mean_distance_from_Al_to_its_6_nearest_N_Å": [2.112, 2.125, 2.139, 2.152, 2.166]}}, "uniaxial_stress_along_[1 0 0]": {"strain_%": [-1.0, 0.0, 1.0], "stress_GPa": [-5.77, 0.0, 5.15], "volume_change_per_unit_strain": 0.68, "defect": {"change_in_formation_energy_meV": [-69, 0, 52], "mean_distance_from_Al_to_its_6_nearest_N_Å": [2.133, 2.139, 2.144]}}}, "run_times": ["PBEsol relaxation, in the DFT code (128 atoms): 89 s on 32 vCPUs (AMD EPYC).", "PBEsol relaxation and search for lower states of the perfect supercell, in the DFT code (128 atoms): 114 s on 32 vCPUs (Intel Xeon).", "PBEsol relaxation and search for lower states, in the DFT code (128 atoms): 374 s on 32 vCPUs (Intel Xeon).", "PBEsol relaxations and searches for lower states under strain of the perfect supercell, in the DFT code, 3 runs (128 atoms): 236 to 870 s each on 32 vCPUs (AMD EPYC, Intel Xeon).", "PBEsol relaxations and searches for lower states under strain, in the DFT code, 3 runs (128 atoms): 702 to 1,377 s each on 32 vCPUs (AMD EPYC, Intel Xeon).", "r²SCAN relaxation and search for lower states of the perfect supercell, in the DFT code (128 atoms): 167 s on 32 vCPUs (Intel Xeon).", "r²SCAN relaxation and search for lower states, in the DFT code (128 atoms): 563 s on 32 vCPUs (AMD EPYC 9755).", "RPBE relaxation and search for lower states of the perfect supercell, in the DFT code (128 atoms): 165 s on 32 vCPUs (Intel Xeon).", "RPBE relaxation and search for lower states, in the DFT code (128 atoms): 269 s on 32 vCPUs (AMD EPYC 9755)."]}